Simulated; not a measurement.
{"material": "amorphous Ge₄₂Sb₂₃Se₃₅", "nominal_atomic_percent": {"Ge": 42.0, "Sb": 23.0, "Se": 35.0}, "how_its_cells_were_made": "A learned potential (a NEP) cooled 6 melts of about 100 atoms (starting temperature 1200 K) at 0.7 K/ps, under 0.3 GPa, and another, PET-MAD, annealed them. VASP, in r²SCAN+rVV10 without spin, then relaxed each glass's atoms and volume at 0 K. The melts were cooled under a load, which was chosen to bring six trial glasses near their measured densities. So fast a quench leaves more disorder than a real glass has, and the composition may really crystallise or unmix.", "cell": "Number 4 of 6. One cell's values scatter about the glass's.", "atoms_in_the_cell": {"Ge": 43, "Sb": 24, "Se": 36}, "structure": {"method": "A learned potential's quench, last relaxed in r²SCAN+rVV10 by our DFT code.", "cubic_cell_side_angstrom": 14.254, "positions_angstrom": {"Ge": [[11.27, 1.94, 5.13], [1.14, 11.93, 5.9], [5.95, 2.2, 4.26], [6.98, 11.94, 9.22], [10.05, 7.95, 8.38], [2.76, 6.51, 1.36], [6.73, 13.43, 2.1], [4.32, 8.55, 13.01], [9.89, 8.27, 5.92], [6.56, 0.91, 11.46], [7.18, 1.98, 0.49], [11.94, 10.81, 3.44], [10.25, 2.38, 12.76], [0.78, 5.63, 6.35], [0.31, 14.25, 5.85], [5.31, 3.96, 2.72], [10.04, 13.25, 12.22], [1.37, 8.49, 0.85], [10.1, 10.57, 5.18], [1.96, 1.81, 5.22], [12.19, 13.95, 5.12], [1.55, 3.18, 3.19], [1.51, 1.66, 1.18], [6.57, 3.59, 6.16], [8.48, 10.51, 10.7], [11.57, 0.13, 9.22], [10.38, 3.16, 3.11], [4.43, 14.03, 7.1], [7.77, 5.43, 4.89], [3.2, 5.05, 3.33], [7.66, 11.25, 4.62], [13.72, 4.97, 0.05], [0.02, 1.45, 12.16], [2.56, 2.83, 7.47], [11.09, 7.05, 4.13], [6.85, 13.99, 7.63], [13.35, 7.51, 1.0], [4.36, 9.98, 8.97], [10.16, 5.87, 12.27], [5.09, 11.17, 4.48], [7.55, 8.18, 11.11], [13.17, 7.02, 10.8], [4.13, 0.63, 4.81]], "Sb": [[1.14, 13.26, 12.46], [14.23, 12.31, 0.59], [8.18, 1.27, 3.13], [0.07, 0.01, 8.56], [4.55, 4.62, 7.54], [11.51, 9.5, 1.14], [13.72, 6.88, 3.62], [0.27, 10.1, 4.2], [3.67, 11.53, 6.69], [4.31, 8.86, 3.59], [1.21, 7.96, 9.52], [4.17, 13.11, 2.8], [10.12, 4.52, 9.86], [3.15, 0.78, 13.47], [6.35, 8.89, 1.59], [13.26, 4.05, 3.11], [13.85, 11.46, 8.05], [10.68, 12.54, 6.89], [2.13, 10.73, 2.08], [8.4, 13.66, 5.52], [7.74, 2.28, 8.21], [12.02, 2.39, 10.73], [3.1, 0.93, 9.33], [2.26, 2.8, 11.59]], "Se": [[5.18, 7.85, 10.9], [12.07, 12.77, 11.15], [13.88, 5.01, 11.79], [13.14, 3.4, 5.67], [4.92, 11.93, 10.45], [11.48, 7.86, 12.24], [5.37, 10.44, 13.92], [10.3, 2.1, 7.3], [1.98, 8.72, 12.77], [11.6, 13.13, 2.96], [11.81, 6.18, 8.75], [8.07, 6.85, 9.16], [8.74, 14.19, 10.45], [4.93, 6.78, 0.26], [1.08, 10.52, 9.96], [7.25, 5.36, 2.56], [9.05, 11.21, 12.91], [6.62, 10.05, 7.79], [10.39, 0.43, 14.12], [10.53, 9.98, 9.49], [3.34, 6.05, 5.57], [5.35, 2.5, 9.78], [0.79, 13.97, 2.42], [10.6, 4.36, 14.12], [5.04, 3.14, 0.52], [0.27, 7.99, 7.16], [1.09, 4.41, 8.5], [13.62, 2.2, 0.13], [7.59, 7.75, 5.44], [7.85, 2.89, 12.44], [10.14, 4.95, 4.99], [9.89, 7.73, 2.18], [6.63, 13.96, 14.04], [7.96, 11.34, 2.19], [8.13, 6.9, 13.04], [2.0, 4.75, 14.21]]}}, "density": {"method": "The volume that VASP's r²SCAN+rVV10 gave after the learned potential's quench.", "known_error": "It was about 4% under the measured density in 32 chalcogenide glasses and films.", "g_per_cm3": 5.1}, "thermal_conductivity": {"method": "Calculated by the harmonic theory of Allen and Feldman, in r²SCAN+rVV10 without spin, by our plane-wave PAW DFT code. That relaxed the cell's atoms again at its volume, to 0.003 eV/Å, and found its force constants by perturbation theory, at 300 eV and Γ. They were interpolated to 4×4×4 wavevectors. The long-ranged forces of the Born charges are left out in this cell, where the filled and empty levels at that k-point, which may be a defect's, lie within 0.5 eV, and the levels there are smeared by 0.05 eV. A mode's diffusivity sums its couplings to the others by the heat flux, and we gave that sum's delta function a Gaussian's standard deviation of 0.39 meV, which is four spacings of the lower half of the modes. The modes have Bose–Einstein statistics, and the structure is frozen at every temperature. Anharmonicity, the long free paths of sound waves, any electrons' heat and a film's interfaces are left out.", "known_error": "It usually reads low, and it failed its check on changes. For about 35 chalcogenide glasses and films at room temperature, it gave a median of about 0.75 of the measured value, and 0.6 to 1.15 for eight in ten. Most bulk selenides read about 0.7, as did Ge₂Sb₂Te₅, the best-measured film, while one laboratory's films and two Te-rich glasses mostly read high. It followed the changes among bulk Ge–Ga–Se glasses, but among like tellurides it did worse than assuming none. Other temperatures are unchecked, and many such glasses soften or crystallise below 600 K.", "at_300_k_w_per_m_k": 0.181, "along_x_y_and_z_at_300_k_w_per_m_k": [0.186, 0.201, 0.156], "by_temperature_w_per_m_k": {"100 K": 0.162, "150 K": 0.173, "200 K": 0.177, "250 K": 0.18, "300 K": 0.181, "400 K": 0.182, "500 K": 0.183, "600 K": 0.183}}, "run_times": ["r²SCAN+rVV10 relaxation, perturbation theory and Allen–Feldman sums in our DFT code (103 atoms): 943 s on 16 vCPUs (AMD EPYC)."]}